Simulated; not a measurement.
{"formula": "MnGaAlSe4", "space_group": "I-4", "property": "lattice thermal conductivity", "of": {"temperature_K": 300}, "method": {"name": "the phonons' Boltzmann equation with three-phonon, four-phonon and isotope scattering but none by spins, and wave-like tunnelling between branches, on forces from r²SCAN+rVV10", "program": "The DFT code, phono3py 4.13 and FourPhonon 1.3, with our own scripts for the force constants", "known_error": "In our test of r²SCAN near 300 K on 44 crystals that are bonded in three dimensions, it lay typically 13% above single crystals' measured values and 50% above polycrystals', and one in ten was off by a factor of 2. None of those was a metal or a magnet, or held hydrogen."}, "notes": ["Ga and Al are ordered here on sites with like surroundings, over which a real sample may mix them at random. The conductivity is the ordered model's. Scattering by disorder is left out, so the disordered alloy's may be several times lower, above all where it mixes unlike masses.", "The conductivity is a mean over directions, for the perfect lattice as it is at 0 K, whether or not that survives to this temperature.", "The force constants were fitted to the forces in 100 randomly displaced supercells, with Born charges found by perturbation theory with PBEsol+U, on the crystal as relaxed in that, with a U of 3.9 eV on Mn.", "The strongest bonds set the cubic forces' share, which says little of a loosely held atom.", "The carriers' medians are weighted by the heat that each mode carries, and that of the free path needn't be the product of the other two. These medians follow whichever modes still carry the heat, so more scattering can raise them.", "Branches are counted from the lowest at each wavevector.", "The phonons' mesh has 1,694 wavevectors, and a listed mode's share of the heat is that of all its equivalent wavevectors together. The modes nearest Γ also stand for the longer waves that the mesh misses, so their shares, and those of the lowest frequencies, depend on the mesh.", "Tunnelling between branches is in the conductivity, and is left out of the shares of the heat and of the medians.", "The grains' walls are taken to scatter every phonon. The values by axis within one grain include tunnelling.", "The heat capacity and the diffusivity too are the vibrations' alone.", "Wavevectors q are in the reciprocal axes of the conventional cell.", "The remaining notes are on the crystal's structure and ground state.", "Without a U, the gap in r²SCAN+rVV10 of a compound with moments on an open d shell can be several times too narrow.", "r²SCAN+rVV10 can choose the wrong magnetic order, or give one to a crystal that really has none."], "structure": {"cell": {"a": 5.662, "c": 10.784}, "sites": [["Mn", "2a", 0, 0, 0], ["Ga", "2c", 0, 0.5, 0.25], ["Al", "2b", 0, 0, 0.5], ["Se", "8g", 0.2323, 0.2468, 0.6332]], "relaxed_in": "r²SCAN+rVV10", "starting_structure": "a calculated one from the Open Quantum Materials Database"}, "values": {"conductivity_W_per_m_K": 6.2, "conductivity_by_axis_W_per_m_K": {"a": 5.4, "b": 5.4, "c": 7.6}, "isotopically_pure_conductivity_W_per_m_K": 6.3, "conductivity_in_100_nm_grains_W_per_m_K": 3.3, "conductivity_by_axis_within_one_100_nm_grain_W_per_m_K": {"a": 2.9, "b": 2.9, "c": 4.1}, "frequency_below_which_heat_is_carried_in_100_nm_grains_cm-1": {"50%": 48, "90%": 104}, "percent_of_heat_by_the_lowest_three_branches_in_100_nm_grains": 76, "lattice_thermal_diffusivity_mm2_per_s": 4.0, "isochoric_heat_capacity_MJ_per_m3_K": 1.55, "heat_carriers": {"median_free_path_nm": 83, "median_speed_km_per_s": 2.0, "median_lifetime_ps": 35, "percent_of_heat_capacity_that_carries_half_the_heat": 1.2}, "frequency_below_which_heat_is_carried_cm-1": {"50%": 38, "90%": 84}, "percent_of_heat_by_frequency_cm-1": {"0 to 20": 22, "20 to 40": 31, "40 to 60": 30, "60 to 80": 7, "80 to 100": 4, "100 to 120": 3, "over 120": 3}, "percent_of_heat_by_branch": {"1": 34, "2": 30, "3": 22, "4": 2, "5": 1, "6": 3, "7 to 21": 8}, "modes_that_carry_the_most_heat": [{"branch": 3, "at": "q = (1/11, 0, 0)", "equivalent_wavevectors": 4, "frequency_cm-1": 19, "speed_km_per_s": 3.5, "lifetime_ps": 140, "percent_of_heat": 3.1}, {"branch": 1, "at": "q = (1/11, 0, 0)", "equivalent_wavevectors": 4, "frequency_cm-1": 12, "speed_km_per_s": 2.3, "lifetime_ps": 270, "percent_of_heat": 2.7}, {"branch": 3, "at": "q = (1/11, 0, 1/7)", "equivalent_wavevectors": 8, "frequency_cm-1": 28, "speed_km_per_s": 4.0, "lifetime_ps": 53, "percent_of_heat": 2.5}, {"branch": 1, "at": "q = (1/11, 0, 1/7)", "equivalent_wavevectors": 8, "frequency_cm-1": 11, "speed_km_per_s": 1.7, "lifetime_ps": 250, "percent_of_heat": 2.2}, {"branch": 2, "at": "q = (1/11, 0, 0)", "equivalent_wavevectors": 4, "frequency_cm-1": 14, "speed_km_per_s": 2.6, "lifetime_ps": 180, "percent_of_heat": 2.2}, {"branch": 3, "at": "q = (0, 0, 1/7)", "equivalent_wavevectors": 2, "frequency_cm-1": 16, "speed_km_per_s": 3.7, "lifetime_ps": 210, "percent_of_heat": 2.0}, {"branch": 2, "at": "q = (1/11, 0, 1/7)", "equivalent_wavevectors": 8, "frequency_cm-1": 18, "speed_km_per_s": 2.6, "lifetime_ps": 98, "percent_of_heat": 1.9}, {"branch": 1, "at": "q = (1/11, 1/11, 1/7)", "equivalent_wavevectors": 8, "frequency_cm-1": 17, "speed_km_per_s": 2.1, "lifetime_ps": 140, "percent_of_heat": 1.6}], "heat_capacity_weighted_anharmonic_linewidth_percent_of_frequency": 0.82, "cubic_forces_at_classical_thermal_displacements_percent_of_harmonic": 18, "four_phonon_percent_of_heat_carrying_phonons_scattering": 9, "tunnelling_percent_of_conductivity": 1}, "ground_state": {"method": "r²SCAN+rVV10", "program": "dft", "energy_above_hull_meV_per_atom": 1, "magnetic_order": "antiferromagnetic"}, "notes_on_the_results": {"notes": ["The forces are those of the antiferromagnetic state that was calculated, at 0 K. Its spins then have less symmetry than the crystal, so the fit averages the force constants over their domains, and misses the harmonic forces by 0.8%. Heat that the spins carry is left out, and so is their scattering of phonons. That scattering would lower the lattice's part, above all where the spins are disordered. In our test at 300 K, MnF₂, MnO and MnTe, and NiO and Fe₂O₃ with a U, came out at 0.7 to 1.4 times their measured conductivities, but Cr₂O₃ at 3.4 times.", "The conductivity would be 10% higher without four-phonon scattering, and 1% lower in the relaxation-time approximation.", "Our own correction for the longest sound waves, which phono3py's mesh samples poorly, gives 10% of the conductivity.", "By the fitted force constants, the lowest optical mode at Γ is 76 cm⁻¹, with 69% of its kinetic energy on Se and 22% on Mn; and the lowest mode of the waves that double the cell, at q = (1/2, 0, 1/2), is 45 cm⁻¹, with 62% of its kinetic energy on Se, 19% on Ga and 14% on Mn. A mode can be low because its atoms are heavy, so these shares needn't show which atom is held most loosely.", "A separate calculation of its harmonic spectrum, by frozen waves, found no imaginary mode at its own wavevectors."]}, "run_times": {"this_property": ["Drawing of randomly displaced supercells: 1 s on 4 vCPUs (AMD EPYC).", "r²SCAN+rVV10 single point, 104 runs (spin-polarised): from 18 s (42 atoms, 6 k-points) to 1.7 min (70 atoms, 6 k-points) on 16 vCPUs (AMD EPYC), summing to 77 min.", "PBEsol+U single point (14 atoms, 32 k-points, spin-polarised): 26 s on 4 vCPUs (AMD EPYC).", "PBEsol+U single point (14 atoms, 126 k-points, spin-polarised): 30 s on 16 vCPUs (AMD EPYC).", "PBEsol+U relaxation (14 atoms, 32 k-points, spin-polarised, 5 steps): 26 s on 16 vCPUs (AMD EPYC).", "PBEsol+U single point with band energies, 2 runs (14 atoms, 126 k-points, spin-polarised): 26 s (bands at 15 k-points) and 52 s (bands at 115 k-points) on 16 vCPUs (AMD EPYC).", "PBEsol+U DFPT permittivity and Born charges with their ground state (14 atoms, 60 k-points, further k-points of its own for the field's response, spin-polarised): 2.5 min on 16 vCPUs (AMD EPYC).", "phono3py and FourPhonon, phonon Boltzmann transport with three-phonon scattering and randomly sampled four-phonon processes, after a fit of force constants to given forces (7 atoms, 1,694 three-phonon q-points): 4.7 min on 16 vCPUs (AMD EPYC).", "Together these used 23 vCPU-hours."]}}